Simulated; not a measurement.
{"material": "amorphous SiO₂/largely crystalline HfO₂ with an oxide layer of 50% Mg and 50% Zr", "family": "dipole layers between amorphous silica and largely crystalline hafnia", "design": {"dopant": "Zr", "codopant": "Mg", "share": 50}, "added_cations_1e14_per_cm2": {"Mg": 3.63, "Zr": 3.63}, "method": "Learned potentials made this structure. NEP89 quenched the two films, and PET-MAD relaxed them, and then, with every mass set to 25 u, melted the middle of the stack at 5000 K, held it at 3200 K for 4.5 ps, cooled it to 1400 K in 9 ps and then to 100 K, and relaxed it. r²SCAN at 500 eV (PAW, Γ point, dipole correction) then relaxed it for up to 12 steps, towards 0.12 eV/Å. Atoms tagged 0 stayed where the potentials put them, and those tagged 2 moved as one body. The undoped stacks' and crystalline oxides' values were calculated beforehand in the DFT code, with the same PAW files. A threshold shift is the vacuum step of a blank, which is the same stack with a layer of HfO₂, less this stack's.", "check_against_measurements": "This method missed its check: for six elements, differences between mean shifts were 0.32 V off, where 0.25 was allowed and predicting no change gives 0.44. That supports a large change's direction, and not its size. The other quantities are unchecked. No measured shift was compared for Zr.", "limits": "There is no silicon channel, gate metal or fixed charge, and the layer was put at the interface by hand. The potentials have no explicit long-range electrostatics. PET-MAD's energies favour large dipoles more than r²SCAN's do, so it probably exaggerates differences between layers. The slab's free faces can set its gap. The melt's height is fixed by an assumed volume for each oxide, which the added thickness mostly repeats.", "note": "This is one small glass. Its step scatters from glass to glass by 0.6 to 1.2 V, depending on the layer, so only the mean of many is a prediction. A state's shares are as the DFT code divides it among the atoms, and another division would give other shares.", "zero_of_the_shifts": "The blank only adds HfO₂ to HfO₂, which should shift nothing, yet its vacuum step lies 0.26 ± 0.05 V from that of the stack with no layer, for an unknown cause. So the zero of these shifts is unsure by about that much, and those from the blank were mostly more negative than the measured ones. This layer's mean shift is negative from the blank and positive from the stack with no layer, so the calculation doesn't show which way it moves a threshold.", "threshold_shift_of_all_cells_V": {"mean": -0.186, "standard_error": 0.068, "cells": 127, "mean_from_the_stack_with_no_layer": 0.075}, "r2SCAN": {"vacuum_step_hafnia_less_silica_eV": -1.442, "slab_gap_eV": 4.07, "highest_filled_state_shares": {"Si": 0.01, "O": 0.95, "Hf": 0.01, "Mg": 0.01, "Zr": 0.01}, "lowest_empty_state_shares": {"Si": 0.01, "O": 0.35, "Hf": 0.09, "Mg": 0.0, "Zr": 0.55}, "threshold_shift_V": -0.038, "largest_force_left_eV_per_angstrom": 0.947, "dopants": {"Mg": {"effective_coordination_number": 4.61, "oxygen_bond_angstrom": 2.054, "share_of_its_oxygens_on_Si": 0.56, "share_of_its_oxygens_on_Hf": 0.5}, "Zr": {"effective_coordination_number": 5.33, "oxygen_bond_angstrom": 2.086, "share_of_its_oxygens_on_Si": 0.48, "share_of_its_oxygens_on_Hf": 0.52}}, "Si_O_Si_bridges": 41, "oxygens_on_one_Si": 14, "O_O_bonds": 0}, "structure_from_the_learned_potentials": {"cell_angstrom": [10.5, 10.5, 29.0], "elements": "Si O Si O O O O O O Si O O Si O O O Si O O O Si O O O Si O O O O O Si O Si Si Si Si Si Si O O O O O Si Si O O O Si O O Si O Si Si O O Si O Si O O O O Si O O O O O Si O O Hf O O O O O O O O Hf Hf O Hf O O Hf O O O O O O O O O Hf Hf Hf Hf Hf Hf Hf O Hf O O O O O Hf Hf Hf Hf O O O Hf O O O Hf O O O Hf O O O O O Hf Hf O O O O Hf O Hf O O Mg O O O O Zr Mg Mg O Mg O Zr O O O O Zr O O Zr", "tags": "00101001100001000111111100000101000011100011011011010110011001000110111021122122111211212121211222121211122111121121221122221122221212211212122111111111111111111111", "positions_angstrom": [[4.132, 8.754, 6.103], [2.688, 8.373, 5.401], [0.473, 7.345, 15.86], [7.721, 10.191, 6.464], [0.733, 1.528, 11.903], [3.812, 10.216, 6.711], [1.936, 1.716, 6.221], [4.373, 3.048, 10.422], [4.103, 8.549, 12.593], [5.612, 3.394, 6.815], [0.353, 2.418, 8.311], [10.269, 0.332, 6.817], [8.254, 7.881, 8.638], [9.697, 3.092, 10.416], [8.756, 3.938, 8.073], [3.432, 5.638, 8.521], [9.342, 2.672, 8.905], [1.88, 3.058, 10.197], [1.878, 8.13, 16.151], [6.976, 3.013, 10.785], [2.798, 8.157, 11.778], [5.927, 5.356, 10.42], [6.488, 2.766, 13.371], [1.308, 6.153, 9.984], [0.407, 1.832, 6.773], [3.043, 1.366, 8.491], [9.001, 9.326, 8.621], [4.945, 4.82, 6.392], [0.233, 7.231, 5.723], [8.781, 4.519, 15.033], [9.237, 6.753, 6.161], [3.206, 7.896, 10.204], [8.638, 3.799, 6.447], [2.546, 6.866, 9.146], [3.883, 5.871, 6.966], [1.753, 7.31, 6.248], [0.859, 6.028, 11.549], [7.563, 3.383, 12.27], [3.124, 0.861, 10.997], [9.83, 2.774, 5.946], [2.514, 5.866, 6.071], [5.71, 3.415, 8.419], [0.879, 4.41, 12.082], [1.991, 0.486, 12.076], [7.04, 8.724, 6.245], [5.735, 4.883, 16.166], [9.99, 6.614, 12.035], [8.46, 1.379, 8.427], [5.75, 3.769, 9.998], [2.495, 0.82, 13.586], [4.424, 7.41, 6.991], [2.317, 2.131, 14.513], [5.634, 8.903, 5.441], [7.043, 6.29, 11.252], [0.626, 3.016, 11.206], [9.16, 6.843, 7.784], [8.917, 5.226, 5.733], [3.146, 2.1, 9.952], [7.831, 7.166, 10.073], [3.354, 1.25, 6.922], [6.888, 8.104, 7.767], [0.465, 6.163, 14.78], [7.098, 3.296, 6.15], [4.581, 2.198, 6.411], [8.854, 0.055, 7.577], [6.147, 0.043, 13.535], [7.758, 5.049, 12.197], [1.863, 7.658, 7.868], [6.604, 7.297, 12.453], [2.144, 6.75, 12.352], [6.402, 1.432, 14.333], [8.114, 7.74, 5.498], [9.176, 1.538, 23.544], [6.749, 1.55, 18.418], [0.115, 5.128, 19.48], [6.367, 1.536, 23.595], [9.177, 5.041, 23.542], [5.336, 8.612, 19.641], [1.437, 3.287, 21.783], [3.932, 8.537, 23.546], [4.544, 8.661, 15.382], [2.801, 4.936, 19.896], [1.58, 8.546, 18.256], [10.471, 10.285, 23.171], [0.05, 1.467, 19.359], [4.131, 3.211, 19.528], [3.927, 1.543, 23.541], [5.444, 3.029, 17.88], [7.804, 1.538, 22.072], [5.404, 1.51, 19.884], [3.968, 6.786, 21.586], [7.908, 6.738, 17.926], [9.183, 8.539, 23.545], [8.096, 1.532, 19.957], [2.615, 1.545, 16.009], [3.924, 5.041, 23.546], [6.366, 5.036, 23.596], [3.962, 3.294, 21.586], [6.698, 5.038, 17.933], [5.221, 6.787, 23.171], [6.701, 8.532, 18.004], [2.556, 5.038, 22.07], [9.476, 3.341, 19.376], [9.331, 6.735, 19.396], [4.287, 6.857, 19.511], [6.687, 3.288, 21.782], [10.474, 6.787, 23.167], [2.739, 10.263, 17.898], [2.967, 3.361, 17.861], [7.241, 8.963, 16.041], [8.11, 5.03, 19.902], [9.213, 3.286, 21.588], [1.692, 4.984, 18.107], [1.126, 1.413, 17.559], [7.804, 5.038, 22.071], [4.117, 10.352, 19.496], [9.216, 10.286, 21.587], [1.117, 5.038, 23.593], [2.87, 1.557, 19.925], [9.459, 10.216, 19.505], [1.117, 1.536, 23.599], [6.373, 8.539, 23.597], [6.69, 10.286, 21.779], [5.216, 3.288, 23.169], [5.35, 5.068, 19.447], [8.95, 2.766, 12.81], [6.692, 6.789, 21.785], [5.224, 10.286, 23.17], [1.44, 10.288, 21.783], [3.967, 10.284, 21.588], [0.937, 3.001, 14.462], [9.217, 6.789, 21.585], [5.255, 1.649, 15.462], [2.559, 8.539, 22.072], [2.553, 1.538, 22.072], [0.397, 3.368, 17.734], [5.357, 7.014, 17.687], [1.443, 6.789, 21.777], [5.468, 10.43, 17.828], [10.467, 3.286, 23.172], [7.883, 1.226, 15.082], [7.809, 8.538, 22.073], [1.124, 8.536, 23.594], [2.816, 8.628, 19.946], [9.25, 5.858, 13.656], [2.784, 6.833, 18.18], [0.116, 9.976, 17.694], [2.831, 5.22, 16.113], [7.979, 3.283, 17.973], [8.944, 10.058, 16.1], [4.125, 0.015, 16.229], [1.856, 4.853, 14.354], [0.083, 8.421, 19.656], [3.698, 7.095, 16.327], [8.034, 8.557, 19.792], [5.655, 8.656, 13.759], [10.228, 1.294, 16.1], [0.24, 6.805, 17.471], [9.861, 8.442, 15.416], [8.091, 10.436, 17.963], [9.397, 2.778, 14.784], [1.716, 9.395, 11.928], [3.359, 3.361, 14.253], [4.277, 3.593, 16.143]]}, "structure_after_r2SCAN": {"cell_angstrom": [10.5, 10.5, 29.0], "elements": "Si O Si O O O O O O Si O O Si O O O Si O O O Si O O O Si O O O O O Si O Si Si Si Si Si Si O O O O O Si Si O O O Si O O Si O Si Si O O Si O Si O O O O Si O O O O O Si O O Hf O O O O O O O O Hf Hf O Hf O O Hf O O O O O O O O O Hf Hf Hf Hf Hf Hf Hf O Hf O O O O O Hf Hf Hf Hf O O O Hf O O O Hf O O O Hf O O O O O Hf Hf O O O O Hf O Hf O O Mg O O O O Zr Mg Mg O Mg O Zr O O O O Zr O O Zr", "tags": "00101001100001000111111100000101000011100011011011010110011001000110111021122122111211212121211222121211122111121121221122221122221212211212122111111111111111111111", "positions_angstrom": [[4.132, 8.754, 6.103], [2.688, 8.373, 5.401], [0.522, 7.199, 15.412], [7.721, 10.191, 6.464], [0.671, 1.513, 11.74], [3.812, 10.216, 6.711], [1.936, 1.716, 6.221], [4.466, 2.917, 10.456], [4.071, 8.587, 12.554], [5.612, 3.394, 6.815], [0.353, 2.418, 8.311], [10.269, 0.332, 6.817], [8.254, 7.881, 8.638], [9.689, 3.11, 10.412], [8.756, 3.938, 8.073], [3.432, 5.638, 8.521], [9.342, 2.672, 8.905], [1.954, 3.092, 10.173], [1.941, 7.957, 15.589], [7.091, 3.043, 10.732], [2.792, 8.145, 11.746], [5.901, 5.316, 10.387], [6.424, 2.836, 13.211], [1.265, 6.183, 9.924], [0.407, 1.832, 6.773], [3.043, 1.366, 8.491], [9.001, 9.326, 8.621], [4.945, 4.82, 6.392], [0.233, 7.231, 5.723], [8.434, 4.744, 15.222], [9.237, 6.753, 6.161], [3.242, 7.859, 10.191], [8.638, 3.799, 6.447], [2.546, 6.866, 9.146], [3.883, 5.871, 6.966], [1.753, 7.31, 6.248], [0.779, 6.08, 11.469], [7.599, 3.449, 12.246], [3.065, 0.817, 10.982], [9.83, 2.774, 5.946], [2.514, 5.866, 6.071], [5.71, 3.415, 8.419], [0.857, 4.447, 11.967], [1.865, 0.396, 11.953], [7.04, 8.724, 6.245], [5.594, 4.931, 15.353], [9.905, 6.65, 11.936], [8.46, 1.379, 8.427], [5.785, 3.72, 9.994], [2.209, 0.648, 13.508], [4.424, 7.41, 6.991], [2.112, 2.081, 14.253], [5.634, 8.903, 5.441], [7.012, 6.278, 11.166], [0.656, 3.033, 11.118], [9.16, 6.843, 7.784], [8.917, 5.226, 5.733], [3.181, 2.068, 9.96], [7.816, 7.148, 10.03], [3.354, 1.25, 6.922], [6.888, 8.104, 7.767], [0.348, 5.902, 14.493], [7.098, 3.296, 6.15], [4.581, 2.198, 6.411], [8.854, 0.055, 7.577], [6.364, 0.1, 13.134], [7.734, 5.099, 12.149], [1.863, 7.658, 7.868], [6.579, 7.288, 12.344], [2.09, 6.74, 12.302], [6.42, 1.423, 14.042], [8.114, 7.74, 5.498], [9.326, 1.442, 22.934], [6.932, 1.458, 17.69], [0.291, 5.012, 18.932], [6.517, 1.44, 22.984], [9.327, 4.945, 22.932], [5.452, 8.486, 18.964], [1.587, 3.191, 21.173], [4.082, 8.441, 22.935], [4.652, 8.638, 15.161], [3.011, 4.897, 19.342], [1.706, 8.39, 17.746], [10.621, 10.189, 22.561], [0.146, 1.33, 18.9], [4.464, 3.218, 18.928], [4.077, 1.447, 22.93], [5.788, 3.076, 17.151], [7.954, 1.442, 21.462], [5.551, 1.472, 19.171], [4.118, 6.69, 20.976], [8.053, 6.725, 17.316], [9.333, 8.443, 22.935], [8.18, 1.442, 19.311], [2.635, 1.629, 15.724], [4.074, 4.945, 22.936], [6.516, 4.94, 22.986], [4.112, 3.198, 20.976], [6.886, 5.012, 16.928], [5.371, 6.691, 22.561], [6.761, 8.425, 17.365], [2.706, 4.942, 21.46], [9.626, 3.25, 18.805], [9.445, 6.607, 18.812], [4.492, 6.665, 18.912], [6.837, 3.192, 21.172], [10.624, 6.691, 22.557], [2.825, 10.123, 17.334], [3.281, 3.425, 17.346], [7.297, 8.898, 15.332], [8.297, 4.877, 19.26], [9.363, 3.19, 20.978], [1.864, 4.891, 17.573], [1.258, 1.202, 17.222], [7.954, 4.942, 21.461], [4.253, 10.29, 18.891], [9.366, 10.19, 20.977], [1.268, 4.942, 22.983], [2.99, 1.472, 19.245], [9.544, 10.04, 18.939], [1.267, 1.44, 22.988], [6.523, 8.443, 22.987], [6.84, 10.19, 21.169], [5.366, 3.192, 22.559], [5.591, 4.969, 18.805], [8.937, 3.018, 13.037], [6.842, 6.693, 21.175], [5.374, 10.19, 22.56], [1.59, 10.192, 21.173], [4.117, 10.188, 20.978], [0.781, 3.004, 14.32], [9.367, 6.693, 20.975], [5.122, 1.52, 14.987], [2.709, 8.443, 21.461], [2.703, 1.442, 21.462], [0.594, 3.231, 17.193], [5.562, 6.806, 17.042], [1.593, 6.693, 21.167], [5.589, 10.362, 17.231], [10.617, 3.19, 22.561], [7.776, 1.328, 15.006], [7.959, 8.442, 21.462], [1.274, 8.44, 22.984], [2.95, 8.56, 19.368], [9.08, 5.886, 13.552], [2.968, 6.729, 17.607], [0.237, 9.813, 17.174], [2.808, 5.117, 15.56], [8.372, 3.054, 17.175], [9.084, 9.973, 15.554], [4.069, -0.042, 15.74], [1.8, 4.75, 13.884], [0.213, 8.301, 19.15], [3.767, 6.943, 15.73], [8.149, 8.446, 19.248], [5.821, 8.733, 13.581], [10.24, 1.178, 15.748], [0.351, 6.72, 17.033], [9.893, 8.267, 14.945], [8.194, 10.209, 17.367], [9.322, 2.964, 15.091], [1.62, 9.314, 11.757], [3.184, 3.191, 13.728], [4.283, 3.5, 15.529]]}, "run_times": ["melt and quench of 2 cells with the learned potential PET-MAD, 64 runs (164 atoms): 2,145 to 4,724 s each on 4 vCPUs (AMD EPYC, Intel Xeon).", "r²SCAN relaxation, 127 runs (164 atoms): 98 to 1,416 s each on 16 vCPUs (AMD EPYC, Intel Xeon).", "HSE06 single point, 4 runs (164 atoms): 370 to 740 s each on 16 vCPUs (AMD EPYC, Intel Xeon)."]}